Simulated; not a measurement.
{"formula": "Fe(SO4)F", "space_group": "C2/c", "property": "surface energy and band edges", "of": {"face": "(1 0 -1)", "termination": "O, with FeSO2F at 1.18 Å beneath it as cut"}, "method": {"name": "r²SCAN+U (U = 2.5 eV on Fe) on a slab, with HSE06 for the band edges that are marked so", "program": "dft", "known_error": "Magnets with a gap are untested, and on ten faces of other crystals ionisation energies were on average 0.8 eV too low in r²SCAN and 0.4 eV off in HSE06, and up to 1.7 and 1.1 too low. No slab in those tests had a U."}, "notes": ["The slab was started in the crystal's magnetic order, and no other was tried at the face.", "The band edges are the crystal's own, and leave out the face's states in the gap.", "The moments are sizes, for each element's outermost atoms, however deep those lie. Each is within a sphere whose radius is about 0.4 of its atom's shortest bond, so a change in that bond at the face changes the value by that alone.", "The cut breaks 7.6 Fe–O (2.00 Å) bonds per nm², for the two new faces together.", "With a U, the d or f electrons at a face may have several states, and no other was sought.", "The slab is bare and stoichiometric. A learned potential (PET-OMat) chose its cut and starting positions, from which r²SCAN+U relaxed it, with its middle held. A reconstruction may have been missed.", "The remaining notes are on the crystal's structure and ground state.", "In our tests on oxides, the gap in r²SCAN with a U missed measured ones by 0.5 eV on average, and was about as often too wide as too narrow.", "r²SCAN+U can choose the wrong magnetic order, or give one to a crystal that really has none."], "caution": "Some of these results are doubtful; see the notes after them.", "structure": {"cell": {"a": 7.344, "b": 7.092, "c": 7.334, "beta": 119.64}, "sites": [["Fe", "4c", 0.25, 0.25, 0], ["S", "4e", 0, 0.1351, 0.25], ["O", "8f", 0.0975, 0.259, 0.1618], ["O", "8f", 0.1616, 0.0173, 0.4186], ["F", "4e", 0, 0.6665, 0.25]], "relaxed_in": "r²SCAN+U (U = 2.5 eV on Fe)", "starting_structure": "a calculated one from the Materials Project", "slab": {"atoms": 84, "thickness_A": 19.0, "surface_cell": {"a": 7.09, "b": 7.38, "gamma": 90.0}}}, "values": {"surface_energy_J_per_m2": 0.6, "ionisation_energy_eV": 8.93, "electron_affinity_eV": 6.2, "ionisation_energy_hse06_eV": 9.85, "electron_affinity_hse06_eV": 5.98, "gap_at_face_eV": 2.21, "filled_surface_states_above_valence_top_eV": 0.52, "tensile_surface_stress_averaged_over_directions_N_per_m": 0.7, "outer_atoms_move_out_from_slab_middle_A": {"O": 0.09}, "moment_within_spheres_of_topmost_atoms_μB": {"Fe": 3.94}, "their_moment_within_spheres_in_the_crystal_μB": {"Fe": 4.04}}, "ground_state": {"method": "r²SCAN+U", "program": "dft", "energy_above_hull_meV_per_atom": 0, "magnetic_order": "antiferromagnetic"}, "notes_on_the_results": {"notes": ["The surface stress isn't converged with thickness: a thinner slab gives 1.0 N/m."]}, "run_times": {"this_property": ["The learned potential PET-OMat, first guess at the structure, which DFT may not use (28 atoms): 14 s on 4 vCPUs (AMD EPYC).", "The learned potential PET-OMat, screening and relaxations of candidate slabs, 5 runs: from 2.6 min (at most 96 atoms, 1 face) to 13 min (at most 200 atoms, 5 faces) on 16 vCPUs (AMD EPYC), summing to 36 min.", "r²SCAN+U relaxation in a fixed cell, 6 runs (spin-polarised, cell with vacuum): from 58 s (56 atoms, 9 k-points, 5 steps) to 3.2 min (140 atoms, 6 k-points, 6 steps) on 16 vCPUs (AMD EPYC), summing to 12 min.", "r²SCAN+U single point, 14 runs (spin-polarised): from 9 s (28 atoms, 36 k-points) to 5.0 min (140 atoms, 6 k-points, cell with vacuum) on 16 vCPUs (AMD EPYC), summing to 13 min.", "r²SCAN+U single point with band energies, 4 runs (spin-polarised): from 11 s (28 atoms, 3×3×3 k-mesh, bands at 1 k-point) to 4.0 min (140 atoms, 6 k-points, bands at 17 k-points, cell with vacuum) on 16 vCPUs (AMD EPYC), summing to 8.5 min.", "HSE06 single point with band energies (28 atoms, 3×3×3 k-mesh, bands at 5 k-points, spin-polarised): 66 s on 16 vCPUs (AMD EPYC).", "HSE06 single point, 3 runs (4 k-points, spin-polarised, cell with vacuum): from 1.9 min (56 atoms) to 4.4 min (84 atoms) on 16 vCPUs (AMD EPYC), summing to 8.5 min.", "Together these used 21 vCPU-hours.", "These runs were for 4 cuts of its faces together."]}}